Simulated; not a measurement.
{"formula": "K2Sn2O3", "space_group": "I2_13", "property": "Mössbauer parameters", "of": {"nucleus": "119Sn"}, "method": {"name": "r²SCAN", "program": "dft", "known_error": "In our tests its isomer shifts missed 27 measured ones by 0.12 mm/s on average, and its splittings were typically a quarter off, and too large for tin(II)."}, "notes": ["The parameters are for atoms at rest. Velocities are for the γ ray of 23.87 keV. The splitting has the sign of eQVzz, for the excited level's tabulated quadrupole moment Q of −132 mb (Stone, IAEA, INDC(NDS)-0833, 2021).", "The isomer shift is against CaSnO₃ or SnO₂, from the density at the nucleus by a straight line that is fitted to the measured shifts of 27 sites. How well it ranks similar crystals hasn't been tested.", "Spin–orbit coupling is left out, which can move the gradients at and beside Sn. In our tests it moved some heavy elements' by next to nothing, and Bi's in Bi₂Se₃ by over half.", "The remaining notes are on the crystal's structure and ground state.", "The gap in r²SCAN is typically 20 to 30% too narrow, by our tests."], "values": {"sites": {"Sn": {"isomer_shift_mm_per_s": 2.24, "quadrupole_splitting_mm_per_s": 1.81, "Vzz_1e21_V_per_m2": -21.8, "asymmetry": 0, "Vzz_axis": "along ⟨111⟩"}}}, "structure": {"cell": {"a": 8.362}, "sites": [["K", "8a", 0.0093, 0.0093, 0.0093], ["Sn", "8a", 0.2449, 0.2449, 0.2449], ["O", "12b", 0.2668, 0, 0.25]], "relaxed_in": "r²SCAN", "starting_structure": "a calculated one from the Materials Project"}, "ground_state": {"method": "r²SCAN", "program": "dft", "energy_above_hull_meV_per_atom": 0, "magnetic_order": "none"}, "notes_on_the_results": {"notes": ["By Löwdin's projections, Sn's valence shell holds 1.48 s and 1.76 p electrons, of which the p orbital along the axis of Vzz holds 0.83 electrons, and the two across it 0.47 each on average. These counts move charge from anions to cations, so they compare only between sites with like neighbours, and to about 0.03 electron. In our tests such counts followed large changes of a gradient, but not always those of about 10%. In a few test crystals an s electron was worth about +3.6 mm/s of shift, and a p electron −0.4."]}, "run_times": {"this_property": ["r²SCAN single point with electric field gradients (14 atoms, 5×5×5 k-mesh): 15 s on 4 vCPUs (AMD EPYC).", "r²SCAN single point (14 atoms, 5×5×5 k-mesh): 11 s on 4 vCPUs (AMD EPYC).", "Together these used 1.7 vCPU-minutes."]}}